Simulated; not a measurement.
{"formula": "Ti9C2N4", "space_group": "P-3c1", "property": "orbital make-up of the electronic states", "method": {"name": "r²SCAN, with Löwdin's projections of the states", "program": "our DFT code", "known_error": "In our tests on 61 crystals, our DFT code and VASP agreed within 0.05 eV on a centre and 1 point on a share nine times in ten, but another choice of orbitals often changes a share by 10 to 60% of itself, and typically moves a centre by 0.1 eV, or by 0.3 for an early metal's d and 0.7 for a metal's p."}, "notes": ["Our DFT code projects the states on free atoms' orbitals, made orthogonal by Löwdin's method, and our own script averages over energy, so counts and shares are approximate.", "A shell's centre is the mean energy of the middle 80% of its filled states, over all its element's atoms, and its marks are the means around their 10% and 90% points. Its count includes its share of the bonds, so a formally empty shell has one too.", "What a shell has below the lowest energy that is counted, as in the 2s bands of N, O and F, is left out, so its count can be short.", "Energies are from the Fermi level, and states are counted down to −12 eV. A shell may have gaps between its marks, so its centre is a mean and needn't be a level. Weight in a distant band can pull a mark far out, and the centre too.", "Densities of states are of both spins, and are converged to about 5%, except beside narrow peaks and in dips. Those at the Fermi level are averaged over about 0.1 eV, so beside a steep edge they take in its tail.", "The rest of the states lies in shells that aren't named, such as most elements' outer s, or in no orbital, as between the atoms. Most metals' empty p shells aren't projected on, so their neighbours' counts and shares take in part of that weight."], "values": {"filled_shells": {"Ti 3d": {"electrons_per_atom": 2.7, "centre_eV": -2.32, "lower_mark_eV": -5.8, "upper_mark_eV": -0.2}, "C 2p": {"electrons_per_atom": 3.4, "centre_eV": -3.46, "lower_mark_eV": -5.2, "upper_mark_eV": -2.3}, "N 2p": {"electrons_per_atom": 4.2, "centre_eV": -5.01, "lower_mark_eV": -6.2, "upper_mark_eV": -3.4}}, "states_at_the_fermi_level_per_eV_per_atom": 0.68, "mean_states_per_eV_per_atom_in_ranges_from_the_fermi_level": {"−1.5 to 0 eV": 0.66, "−0.3 to 0 eV": 0.8, "0 to 0.3 eV": 0.48, "0 to 1.5 eV": 0.45}, "shares_at_the_fermi_level_percent": {"Ti 3d": 87, "N 2p": 3, "C 2p": 3, "the rest": 7}, "states_at_the_fermi_level_per_eV_per_atom_of_its_element": {"Ti 3d": 0.99, "C 2p": 0.13, "N 2p": 0.086}}, "structure": {"cell": {"a": 5.211, "c": 14.526}, "sites": [["Ti", "6f", 0.3257, 0, 0.25], ["Ti", "12g", 0.0112, 0.3493, 0.5839], ["C", "4c", 0, 0, 0.1584], ["N", "4d", "1/3", "2/3", 0.1735], ["N", "4d", "1/3", "2/3", 0.4927]], "relaxed_in": "r²SCAN", "starting_structure": "a calculated one from the Alexandria database"}, "ground_state": {"method": "r²SCAN", "program": "our DFT code", "energy_above_hull_meV_per_atom": 104, "magnetic_order": "none"}, "notes_on_the_results": {"notes": ["Within 1.5 eV of the Fermi level the density of states, per eV and atom and averaged over about 0.1 eV, is highest (0.92) at −1.05 eV. It stays above half of that from −1.38 to −0.63 eV. Within 1.5 eV of the Fermi level it is lowest (0.30) at +1.25 eV."]}, "run_times": {"this_property": ["Our DFT code, r²SCAN single point with density of states (30 atoms, 192 k-points, 1,125-point k-mesh for the density of states): 54 s on 16 vCPUs (AMD EPYC)."]}}